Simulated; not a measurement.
{"material": "amorphous Hf₀.₆Zr₀.₄O₂ on GaAs", "family": "amorphous insulators on silicon, germanium and other cubic channels", "design": {"channel": "GaAs", "host": "Hf", "guest": "Zr", "share": 0.4, "nitrogen": 0}, "what": "one cell of amorphous Hf₀.₆Zr₀.₄O₂", "formula": "Hf20Zr13O66", "method": "Quenched from the melt with the learned potential PET-MAD, which also gave the vibrations, and relaxed with its cell in r²SCAN (our DFT code). The gap with vibrations is from one snapshot, so its difference from the gap at rest is noisy. A gap is at Γ. It passes over one filled level for every 20 anions, and up to as many empty ones that are spread over fewer than ten atoms. The optical permittivity is from r²SCAN in VASP.", "check_against_measurements": {"summary": "This method failed its check, against internal photoemission from one group on 12 channels and photoemission from seven groups on silicon. Between channels, a change in the insulator's conduction edge over the channel's valence edge was 0.68 eV off (root mean square), where 0.5 was allowed and predicting no change gives 0.70. A change of insulator was 0.69 eV off for electrons, against 0.64, and 0.87 for holes, against 0.92. Without silica, both were about twice as far off as predicting no change. Against internal photoemission, the conduction edges of insulators other than silica lay 0.5 eV too low on silicon, on average, and 0.5 eV too high on germanium. Barriers for holes were 0.7 eV too high on average, and Al₂O₃'s and HfO₂'s on silicon 0.9 to 2.3 eV too high. Nine of the alloy channels weren't compared, SiGe among them. The channel's gap, which the barrier for electrons subtracts, is unchecked, as are the density, the permittivity and the bonds.", "properties": {}}, "caveats": ["By our own rule, a cell is partly crystallised if its cations' strongest Bragg peak is over half a perfect crystal's. Glassy ones have 0.15 to 0.4 of it, and some lie between.", "The hybrid's gaps of these glasses can miss those of real films by about 2 eV either way. Silica's is 9.9 eV against a measured 8.9 (Afanas'ev and Stesmans, 2000)."], "quench_ps": 13.8, "partly_crystallised": false, "density_g_cm3": 7.631, "optical_permittivity_zz": 4.362, "gap_ev": {"r2scan": 4.346, "hse06": 5.437, "dielectric_dependent_pbe0": 6.003, "dielectric_dependent_pbe0_with_vibrations": 5.864}, "cations": {"Hf": {"anions_around": 6.4, "median_bond_angstrom": 2.107}, "Zr": {"anions_around": 6.615, "median_bond_angstrom": 2.118}}, "largest_force_left_ev_angstrom": 0.023, "structure_from_learned_potential": {"lattice_angstrom": [[10.864, 0.0, 0.0], [0.0, 10.864, 0.0], [0.0, 0.0, 10.864]], "sites_fractional": [["Hf", 0.1985, 0.0261, 0.4192], ["O", 0.9328, 0.1658, 0.1207], ["O", 0.6198, 0.9597, 0.5047], ["O", 0.6682, 0.9778, 0.7844], ["Hf", 0.4629, 0.5305, 0.9212], ["Zr", 0.9087, 0.4543, 0.2716], ["Zr", 0.4235, 0.9588, 0.1266], ["Hf", 0.4868, 0.6228, 0.2752], ["O", 0.255, 0.1953, 0.3662], ["O", 0.5875, 0.7726, 0.6838], ["O", 0.8408, 0.0472, 0.6245], ["Hf", 0.1236, 0.3249, 0.8468], ["O", 0.8035, 0.7964, 0.4648], ["O", 0.0646, 0.3673, 0.2354], ["O", 0.4917, 0.4688, 0.7439], ["Zr", 0.9631, 0.7124, 0.4168], ["Hf", 0.7039, 0.4367, 0.751], ["O", 0.8125, 0.0259, 0.3598], ["Hf", 0.7871, 0.1636, 0.7614], ["O", 0.7883, 0.7189, 0.0098], ["O", 0.5024, 0.2685, 0.3232], ["O", 0.8202, 0.0808, 0.9299], ["O", 0.0174, 0.2448, 0.5172], ["O", 0.071, 0.6088, 0.2213], ["O", 0.3613, 0.1425, 0.1269], ["Hf", 0.1963, 0.766, 0.6127], ["O", 0.8341, 0.3072, 0.6394], ["O", 0.0014, 0.6059, 0.9608], ["Zr", 0.7536, 0.8982, 0.9646], ["Hf", 0.6699, 0.8725, 0.33], ["Hf", 0.5122, 0.1044, 0.4452], ["O", 0.0503, 0.0927, 0.3241], ["O", 0.848, 0.5404, 0.7099], ["O", 0.2793, 0.5672, 0.9812], ["Hf", 0.4623, 0.2923, 0.1273], ["Hf", 0.9635, 0.7206, 0.0969], ["O", 0.4275, 0.3379, 0.9389], ["Hf", 0.4428, 0.2741, 0.7506], ["O", 0.0006, 0.1967, 0.8257], ["O", 0.3333, 0.6501, 0.5916], ["Hf", 0.9245, 0.0006, 0.2156], ["O", 0.1549, 0.7713, 0.4255], ["O", 0.136, 0.0602, 0.086], ["O", 0.6543, 0.5034, 0.2843], ["O", 0.3945, 0.779, 0.1762], ["Zr", 0.2614, 0.7587, 0.9199], ["Zr", 0.5103, 0.6309, 0.5783], ["O", 0.625, 0.7294, 0.2019], ["O", 0.0014, 0.8353, 0.2631], ["O", 0.6477, 0.4884, 0.5712], ["O", 0.1754, 0.4311, 0.5072], ["O", 0.1556, 0.3289, 0.0248], ["Zr", 0.0248, 0.0498, 0.9468], ["O", 0.5398, 0.7305, 0.4216], ["O", 0.8168, 0.4285, 0.1077], ["Zr", 0.1638, 0.2065, 0.1928], ["Hf", 0.7001, 0.582, 0.1047], ["O", 0.5329, 0.9966, 0.2872], ["O", 0.1372, 0.9725, 0.833], ["O", 0.1533, 0.7775, 0.0708], ["O", 0.2723, 0.9474, 0.2739], ["O", 0.4443, 0.7129, 0.8819], ["O", 0.143, 0.716, 0.7861], ["O", 0.436, 0.0791, 0.7715], ["O", 0.3482, 0.9221, 0.9585], ["O", 0.6538, 0.5279, 0.917], ["Zr", 0.8546, 0.1716, 0.4749], ["O", 0.3545, 0.042, 0.5273], ["Hf", 0.6274, 0.3803, 0.4192], ["Hf", 0.9593, 0.6594, 0.786], ["O", 0.8514, 0.636, 0.2287], ["Hf", 0.4935, 0.8999, 0.8203], ["O", 0.6603, 0.2042, 0.4956], ["Hf", 0.7393, 0.8805, 0.6341], ["O", 0.4583, 0.4958, 0.4231], ["O", 0.8492, 0.8119, 0.783], ["O", 0.6246, 0.2186, 0.0944], ["Zr", 0.258, 0.0387, 0.7116], ["O", 0.509, 0.5123, 0.1075], ["O", 0.1428, 0.9545, 0.5831], ["Zr", 0.1914, 0.4929, 0.134], ["O", 0.9425, 0.9024, 0.0301], ["O", 0.072, 0.4623, 0.7454], ["O", 0.9349, 0.5285, 0.444], ["O", 0.3033, 0.3657, 0.217], ["O", 0.6233, 0.2514, 0.7497], ["O", 0.7562, 0.9273, 0.163], ["O", 0.572, 0.9204, 0.9973], ["Hf", 0.0004, 0.4146, 0.58], ["O", 0.8, 0.323, 0.8759], ["O", 0.8086, 0.3231, 0.3591], ["Hf", 0.3182, 0.3641, 0.4272], ["O", 0.3281, 0.8623, 0.7252], ["O", 0.2977, 0.5942, 0.2612], ["Zr", 0.2164, 0.7658, 0.2468], ["O", 0.423, 0.2801, 0.5607], ["O", 0.2517, 0.2329, 0.7559], ["Zr", 0.7908, 0.2549, 0.0436], ["O", 0.0142, 0.7017, 0.5985]]}, "structure_after_r2scan": {"lattice_angstrom": [[11.173, 0.306, 0.365], [0.306, 10.454, -0.065], [0.365, -0.065, 10.848]], "sites_fractional": [["Hf", 0.1555, 0.0748, 0.4557], ["O", 0.8956, 0.1435, 0.1159], ["O", 0.6097, 0.9544, 0.5058], ["O", 0.6561, 0.9891, 0.7627], ["Hf", 0.4689, 0.5366, 0.9223], ["Zr", 0.9204, 0.4425, 0.2584], ["Zr", 0.4658, 0.9504, 0.1183], ["Hf", 0.4794, 0.6316, 0.2687], ["O", 0.2399, 0.2189, 0.3739], ["O", 0.5851, 0.7666, 0.679], ["O", 0.8355, 0.031, 0.6038], ["Hf", 0.1249, 0.3715, 0.8912], ["O", 0.8049, 0.7823, 0.4553], ["O", 0.0743, 0.3462, 0.2244], ["O", 0.4916, 0.4838, 0.7385], ["Zr", 0.9743, 0.6945, 0.4189], ["Hf", 0.6971, 0.4379, 0.7317], ["O", 0.7868, 0.0192, 0.3508], ["Hf", 0.7584, 0.1475, 0.7415], ["O", 0.844, 0.6846, 0.9743], ["O", 0.5032, 0.2664, 0.3207], ["O", 0.8342, 0.0665, 0.8975], ["O", 0.0362, 0.2202, 0.5409], ["O", 0.0621, 0.594, 0.2508], ["O", 0.3855, 0.1352, 0.1275], ["Hf", 0.1812, 0.7693, 0.6227], ["O", 0.8269, 0.2963, 0.619], ["O", 0.0535, 0.5329, 0.0122], ["Zr", 0.7789, 0.8857, 0.953], ["Hf", 0.6724, 0.8629, 0.3266], ["Hf", 0.5044, 0.1076, 0.4489], ["O", 0.002, 0.082, 0.3574], ["O", 0.844, 0.5366, 0.7004], ["O", 0.2878, 0.5686, 0.9707], ["Hf", 0.4728, 0.2997, 0.1224], ["Hf", 0.9809, 0.7026, 0.0998], ["O", 0.4472, 0.339, 0.9357], ["Hf", 0.4331, 0.2867, 0.7486], ["O", 0.0039, 0.2492, 0.9129], ["O", 0.326, 0.6541, 0.5933], ["Hf", 0.9176, 0.992, 0.2192], ["O", 0.1458, 0.7667, 0.4358], ["O", 0.1104, 0.0624, 0.1122], ["O", 0.65, 0.5029, 0.2656], ["O", 0.3905, 0.8047, 0.2006], ["Zr", 0.2617, 0.7754, 0.9152], ["Zr", 0.5017, 0.6328, 0.5733], ["O", 0.6148, 0.7356, 0.1768], ["O", 0.0034, 0.8231, 0.262], ["O", 0.6458, 0.4906, 0.5551], ["O", 0.164, 0.4426, 0.5108], ["O", 0.2171, 0.3212, 0.0373], ["Zr", 0.0243, 0.0619, 0.96], ["O", 0.5455, 0.7311, 0.4132], ["O", 0.8257, 0.4206, 0.0963], ["Zr", 0.2058, 0.1943, 0.189], ["Hf", 0.7078, 0.5787, 0.0946], ["O", 0.5362, 0.9944, 0.2891], ["O", 0.1569, 0.9845, 0.858], ["O", 0.1628, 0.7583, 0.0818], ["O", 0.2282, 0.9854, 0.2991], ["O", 0.4422, 0.7199, 0.8789], ["O", 0.1229, 0.7257, 0.8043], ["O", 0.4326, 0.0865, 0.7674], ["O", 0.3624, 0.9266, 0.9714], ["O", 0.6566, 0.535, 0.91], ["Zr", 0.852, 0.1643, 0.4629], ["O", 0.3351, 0.0608, 0.533], ["Hf", 0.6277, 0.3775, 0.4038], ["Hf", 0.9494, 0.6503, 0.7851], ["O", 0.8478, 0.6301, 0.2133], ["Hf", 0.4961, 0.9008, 0.8144], ["O", 0.6545, 0.2007, 0.4841], ["Hf", 0.7326, 0.8702, 0.6183], ["O", 0.4584, 0.505, 0.4182], ["O", 0.8329, 0.8096, 0.7729], ["O", 0.6327, 0.2184, 0.0825], ["Zr", 0.263, 0.0544, 0.718], ["O", 0.5073, 0.5112, 0.1059], ["O", 0.1392, 0.9621, 0.6088], ["Zr", 0.2015, 0.5023, 0.14], ["O", 0.9567, 0.8893, 0.0213], ["O", 0.0548, 0.4717, 0.7519], ["O", 0.9329, 0.509, 0.4427], ["O", 0.3185, 0.3759, 0.2273], ["O", 0.6091, 0.2569, 0.7261], ["O", 0.7693, 0.8987, 0.1542], ["O", 0.595, 0.907, 0.9771], ["Hf", 0.9991, 0.4063, 0.587], ["O", 0.7801, 0.3098, 0.8468], ["O", 0.8112, 0.3197, 0.3493], ["Hf", 0.3158, 0.3815, 0.4279], ["O", 0.3276, 0.8643, 0.7332], ["O", 0.2946, 0.6127, 0.2628], ["Zr", 0.2086, 0.8003, 0.2591], ["O", 0.4154, 0.2924, 0.5585], ["O", 0.2451, 0.258, 0.7746], ["Zr", 0.794, 0.2551, 0.0191], ["O", 0.0091, 0.6957, 0.6072]]}, "run_times": ["r²SCAN and HSE06 on the channel's crystal in our DFT code (8 atoms): 46 s on 16 vCPUs (Intel Xeon).", "melt, quench and vibrations of the glass with PET-MAD, 6 runs (99 atoms): 1,323 to 3,395 s each on 4 vCPUs (AMD EPYC, Intel Xeon).", "r²SCAN relaxation of the glass in our DFT code, 6 runs (99 atoms): 97 to 280 s each on 16 vCPUs (AMD EPYC, Intel Xeon).", "levels of the glass in our DFT code, once with HSE06 and twice with dielectric-dependent PBE0, 6 runs (99 atoms): 339 to 911 s each on 16 vCPUs (AMD EPYC, Intel Xeon).", "melt and quench of the insulator on the channel with PET-MAD, 10 runs (226 atoms): 552 to 1,544 s each on 16 vCPUs (AMD EPYC, Intel Xeon).", "r²SCAN relaxation of the stack in our DFT code, 10 runs (226 atoms): 315 to 813 s each on 16 vCPUs (AMD EPYC, Intel Xeon)."]}